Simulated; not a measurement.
{"formula": "Sc3SiC", "space_group": "Pm-3m", "property": "electric field gradients and quadrupole couplings", "method": {"name": "r²SCAN", "program": "dft", "known_error": "In our tests on 74 crystals, 83 quadrupole couplings of various elements lay typically 10% from the measured ones, and within 25% four times in five, though small ones can be far off."}, "notes": ["The gradients are for atoms at rest. Vzz is the tensor's principal value of largest size. A coupling is the size of eQVzz/h, for the isotope's tabulated quadrupole moment Q (Stone, IAEA, INDC(NDS)-0833, 2021)."], "values": {"sites": {"Sc": {"Vzz_1e21_V_per_m2": -12.4, "asymmetry": 0.0, "Vzz_axis": "along ⟨100⟩ (towards a neighbouring C)", "isotope": "45Sc", "quadrupole_coupling_size_MHz": 66.0, "highest_NQR_line_MHz": 14.1}, "Si": {"Vzz_1e21_V_per_m2": 0.0}, "C": {"Vzz_1e21_V_per_m2": 0.0}}}, "structure": {"cell": {"a": 4.419}, "sites": [["Sc", "3c", 0, 0.5, 0.5], ["Si", "1a", 0, 0, 0], ["C", "1b", 0.5, 0.5, 0.5]], "relaxed_in": "r²SCAN", "starting_structure": "a calculated one, made by putting other elements into a structure from the Materials Project or the Crystallography Open Database and relaxing it with the learned potential PET-OMat"}, "ground_state": {"method": "r²SCAN", "program": "dft", "energy_above_hull_meV_per_atom": 0, "magnetic_order": "none"}, "notes_on_the_results": {"notes": ["Among the atoms of Sc, Vzz lies along 3 different directions."]}, "run_times": {"this_property": ["r²SCAN single point with electric field gradients, 2 runs (5 atoms): 7 s (2,000 k-points) and 8 s (4,394 k-points) on 4 vCPUs (AMD EPYC)."]}}